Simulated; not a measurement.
{"formula": "KDyS2", "space_group": "R-3m", "property": "point defect", "of": {"defect": "Zr on Dy's site"}, "method": {"name": "r²SCAN+rVV10 supercell at one k-point, searched from several starting structures in PBEsol, corrected for its size, and set against HSE06's band edges", "program": "VASP 6.6.1, with our DFT code for the band edges and the permittivity, and pydefect 0.10.1 for the correction"}, "notes": ["Charges from +1 to −3 were calculated, in a supercell of 48 atoms whose images lie 11.1 Å apart. There, at one mean-value k-point, away from Γ, VASP relaxed 18 defect structures with PBEsol, and then, with r²SCAN+rVV10, the best at each charge that the defect held. A relaxation stops, often at its first step in the second functional, once it is predicted to gain under 4 meV more in the first or 8 meV in the second, and that gain is counted. One that runs out of steps may have up to 50 meV left. The size correction (after Kumagai and Oba) uses a static permittivity of 6.9 to 13.2 by axis.", "Where Zr has a partly filled d or f shell, its levels are less sure, since r²SCAN misplaces such a shell.", "The remaining notes are on the crystal's structure and ground state.", "Dy is calculated as trivalent, with its 4f electrons held in the core, so their moment and levels are left out. Its PAW file is pslibrary's, regenerated with an added f projector that was set by agreement with VASP.", "The gap in r²SCAN+rVV10 is usually too narrow, but the 4f levels that are left out, above all Pr's and Tb's, can really lie inside a wide gap, and make the real one narrower still."], "caution": "Some of these results are doubtful; see the notes after them.", "structure": {"cell": {"a": 4.016, "c": 21.791}, "sites": [["K", "3a", 0, 0, 0], ["Dy", "3b", 0, 0, 0.5], ["S", "6c", 0, 0, 0.2347]], "relaxed_in": "r²SCAN+rVV10", "starting_structure": "a measured one from the Crystallography Open Database"}, "values": {"host_band_gap_eV": 3.22, "stable_charges": [1, 0], "further_charges_may_be_stable": true, "transition_levels": [{"charges": "+1/0", "above_valence_band_eV": 2.43, "below_conduction_band_eV": 0.79, "kind": "electron localised at the defect"}], "formation_energy_with_fermi_level_at_valence_band_top_eV": {"+1": -2.22, "0": 0.21, "-1": 3.56}, "formation_energy_with_fermi_level_in_mid_gap_eV": -0.61, "growth_for_these_energies": {"favours_the_defect": "most", "chemical_potentials_from_elements_at_0_K_eV": {"Zr": -1.63, "Dy": -3.33}, "in_equilibrium_with": ["solid KZrS₂ from the Materials Project"]}, "unpaired_electrons_outside_4f_shells": {"+1": 0, "0": 1}, "capture_of_a_carrier": {"charge_before": 0, "captures": "hole", "zero_phonon_line_eV": 2.43, "relaxation_energy_eV": 0.42, "mean_phonon_energy_meV": 33, "huang_rhys_factor": 12.8, "classical_barrier_to_nonradiative_capture_eV": 2.38, "emission_peak_if_radiative_eV": 2.01, "emission_width_at_300_K_eV": 0.37}}, "ground_state": {"method": "r²SCAN+rVV10", "program": "our DFT code", "energy_above_hull_meV_per_atom": 0, "magnetic_order_without_4f_moments": "none"}, "notes_on_the_results": {"notes": ["Aligned by the mean electrostatic potential, HSE06's valence-band top lies 0.36 eV below r²SCAN+rVV10's, and its conduction-band bottom 0.22 eV above r²SCAN+rVV10's, whose gap is 2.64 eV with the supercell's settings. The 4f electrons of Dy are held in the core, so any band edge, level or trapping that they would bring is left out. Unless it is said below, a deep level stays put while those edges move, so its depth changes by that edge's shift.", "At the level (+1/0) the electron is localised on a single Zr (one with 6 S neighbours). Its energy is taken from the orbital that it fills, in the distorted cell with that orbital empty, since r²SCAN would spread it out, and moves with the conduction-band bottom from r²SCAN to HSE06. It isn't known whether the defect can turn negative, since no starting structure put a second electron into the first one's distortion.", "At a charge of +1, it has 6 S at 2.61 Å, where Dy had 6 S at 2.75 Å. At a charge of 0 the defect has the localised electron. 69% of its orbital is on one Zr. The Zr's 6 bonds to S, of 2.61 Å, lengthen by between 0.03 and 0.08 Å.", "At a charge of 0 the defect can capture a hole from the valence-band top, which frees 2.43 eV. The atoms then move, by 1.5 amu^½ Å in mass-weighted distance, and give 0.42 eV to phonons, so the emission peaks at 2.01 eV. Of that relaxation, 0.23 eV is the correction for the cell's size, mostly for the ions' polarisation beyond it. The motion and its forces are only those within the cell. By the forces that set off that motion, the phonons' mean energy is 33 meV, and so the Huang–Rhys factor is 13. That makes the band 0.28 eV wide at half its height in the cold, and 0.37 eV at 300 K. The two states' parabolas cross 2.4 eV up, which is the classical barrier to capture without light. Any error in HSE06's gap passes into these energies. Stiff modes rule the phonons' mean energy, so the Huang–Rhys factor is a lower bound. In our tests in GaN, this method's emission peaks were 0.15 to 0.9 eV too low.", "With the Fermi level less than 2.22 eV above the valence-band top its energy is below zero, so it would form until it had pushed the Fermi level back.", "Only the nearest neighbours are listed, so longer bonds may be left out. HSE06 often makes so wide a gap too narrow, by a few tenths of an eV or, in the widest, by over 2 eV, so levels may lie further from one edge or both than is given, and one just inside the true gap may be missed. The edges' error also passes into the formation energies of charged states, and of those with a shallow or localised carrier.", "The remaining notes are on the crystal's structure and ground state.", "Learned potentials relaxed some other structures of this formula and put them higher, and DFT didn't calculate them, so one may still be lower."], "on_the_method": {"known_error": "Twenty donors' levels were 0.15 eV from measured ones on average, but the seven deeper than 0.1 eV were 0.4 off and the worst 1.4; formation energies were 0.5 eV off for Schottky and Frenkel pairs, nearly all in halides, and a like calculation of neutral oxygen vacancies was 0.8 eV off."}}, "run_times": {"this_property": ["Our DFT code, r²SCAN single point, 2 runs (4 atoms): 6 s (108 k-points) and 8 s (400 k-points) on 4 vCPUs (AMD EPYC).", "Our DFT code, r²SCAN single point with band energies, 3 runs (4 atoms): from 6 s (108 k-points, bands at 8 k-points) to 8 s (108 k-points, bands at 68 k-points) on 4 vCPUs (AMD EPYC), summing to 20 s.", "Our DFT code, HSE06 single point (4 atoms, 108 k-points): 11 s on 16 vCPUs (AMD EPYC).", "Our DFT code, r²SCAN DFPT Γ-point phonons, permittivity and Born charges with their ground state (4 atoms, 108 k-points, 256-point k-mesh for the field's response in a reduced basis, 400-point k-mesh for the sum of the electric susceptibility): 2.8 min on 4 vCPUs (AMD EPYC).", "pydefect, finite-size charge corrections, 25 runs: 2 to 4 s each on 4 vCPUs (AMD EPYC), summing to 55 s.", "Its runs, timed or not, include those on the perfect crystal, and any on an element, but not those behind its hull of competing phases."]}}